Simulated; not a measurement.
{"formula": "Ca2Al2Sn2O9", "space_group": "Pbcn", "property": "Mössbauer parameters", "of": {"nucleus": "119Sn"}, "method": {"name": "r²SCAN", "program": "dft", "known_error": "In our tests its isomer shifts missed 27 measured ones by 0.12 mm/s on average, and its splittings were typically a quarter off, and too large for tin(II)."}, "notes": ["The parameters are for atoms at rest. Velocities are for the γ ray of 23.87 keV. The splitting has the sign of eQVzz, for the excited level's tabulated quadrupole moment Q of −132 mb (Stone, IAEA, INDC(NDS)-0833, 2021).", "The isomer shift is against CaSnO₃ or SnO₂, from the density at the nucleus by a straight line that is fitted to the measured shifts of 27 sites. How well it ranks similar crystals hasn't been tested.", "Spin–orbit coupling is left out, which can move the gradients at and beside Sn. In our tests it moved some heavy elements' by next to nothing, and Bi's in Bi₂Se₃ by over half.", "Where the asymmetry is near 1, the signs and Vzz's axis say little.", "The remaining notes are on the crystal's structure and ground state.", "The gap in r²SCAN is typically 20 to 30% too narrow, by our tests."], "structure": {"cell": {"a": 8.995, "b": 5.5, "c": 14.914}, "sites": [["Ca", "8d", 0.0669, 0.1376, 0.1459], ["Al", "8d", 0.1568, 0.3093, 0.5286], ["Sn", "8d", 0.1554, 0.3661, 0.834], ["O", "4c", 0, 0.4732, 0.25], ["O", "8d", 0.0146, 0.2279, 0.9259], ["O", "8d", 0.1618, 0.3089, 0.4095], ["O", "8d", 0.1674, 0.0353, 0.7723], ["O", "8d", 0.2271, 0.4199, 0.0717]], "relaxed_in": "r²SCAN", "starting_structure": "a measured one from the Crystallography Open Database"}, "values": {"sites": {"Sn": {"isomer_shift_mm_per_s": 0.14, "quadrupole_splitting_mm_per_s": -0.77, "Vzz_1e21_V_per_m2": 8.31, "asymmetry": 0.87, "Vzz_axis": "at 83° to its shortest bond (to O)"}}}, "ground_state": {"method": "r²SCAN", "program": "dft", "energy_above_hull_meV_per_atom": 0, "magnetic_order": "none"}, "notes_on_the_results": {"notes": ["By Löwdin's projections, Sn's valence shell holds 0.81 s and 1.45 p electrons, of which the p orbital along the axis of Vzz holds 0.48 electrons, and the two across it 0.49 each on average. These counts move charge from anions to cations, so they compare only between sites with like neighbours, and to about 0.03 electron. In our tests an imbalance of under 0.2 electron followed the gradient poorly. In a few test crystals an s electron was worth about +3.6 mm/s of shift, and a p electron −0.4."]}, "run_times": {"this_property": ["r²SCAN single point with electric field gradients (60 atoms, 60 k-points): 36 s on 16 vCPUs (Intel Xeon).", "r²SCAN single point (60 atoms, 60 k-points): 41 s on 16 vCPUs (AMD EPYC).", "Together these used 21 vCPU-minutes."]}}